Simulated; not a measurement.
{"formula": "Sn3SeS2", "space_group": "P-3m1", "property": "phonon spectrum", "method": {"name": "harmonic phonons by finite displacements in r²SCAN+rVV10", "program": "Our DFT code for the forces and phonopy 4.13 for the interpolation, with our own scripts for the force constants and sums", "known_error": "In our tests of r²SCAN, 11 of 136 crystals with a measured structure had an imaginary mode, and in 7 crystals whose lowest mode was at 20i to 73i cm⁻¹, VASP's lay within 9 cm⁻¹ of it."}, "notes": ["The force constants are from frozen waves at 4 distinct wavevectors, on a superlattice that is at least 8 Å across.", "The electrons are smeared by 0.15 eV, which weakens any anomaly that comes from the Fermi surface.", "The zone's boundary is listed only where a wave doubles the cell.", "The dispersion's lines are in the reciprocal axes of the conventional cell, and run from Γ up to the wave that doubles the primitive cell. A point with * is interpolated, which is least sure for the lowest branches, and can make a real mode imaginary. On a superlattice under 10 Å across, a low mode with * can be off by half or more, as one was in our test of HfVGe.", "A negative frequency is an imaginary one.", "The values leave out spin–orbit coupling.", "The remaining notes are on the crystal's structure and ground state.", "The ground state's two gaps alone don't show whether spin–orbit coupling has inverted the bands."], "caution": "Some of these results are doubtful; see the notes after them.", "structure": {"cell": {"a": 4.134, "c": 10.132}, "sites": [["Sn", "1a", 0, 0, 0], ["Sn", "2d", "1/3", "2/3", 0.3244], ["Se", "1b", 0, 0, 0.5], ["S", "2d", "1/3", "2/3", 0.8379]], "relaxed_in": "r²SCAN+rVV10", "starting_structure": "a calculated one from the Open Quantum Materials Database"}, "values": {"has_imaginary_modes": null, "highest_frequency_cm-1": 234, "optical_frequencies_at_gamma_cm-1": null, "frequencies_at_zone_boundary_cm-1": null, "dispersion_cm-1": null, "density_of_states": null, "mean_frequency_cm-1": null, "zero_point_energy_meV_per_atom": null, "vibrational_entropy_J_per_K_mol_atoms": null, "isochoric_heat_capacity_J_per_K_mol_atoms": null}, "ground_state": {"method": "r²SCAN+rVV10", "program": "our DFT code", "energy_above_hull_meV_per_atom": 77, "magnetic_order": "none"}, "notes_on_the_results": {"notes": ["The imaginary modes weren't calculated again with more k-points, although too few can make one where the bands are steep.", "It isn't settled whether any mode is imaginary. The lowest calculated mode is 71i cm⁻¹ at M. It has 47% of its kinetic energy on S, 37% on Sn and 16% on Se. S moves furthest.", "This metal's bands cross so steeply that the k-mesh of its ground state shows a gap. In our test on such a metal, KMo₃Se₃, a strongly imaginary mode vanished with three times the k-points along its chains, so only the highest frequency counts as a value.", "The sums over the modes don't count as values, since they need every mode to be real, which is in doubt. With every imaginary mode, which is 1.4% of all, taken as a real one of the same size, the sums over the zone give a mean frequency of 103 cm⁻¹, a zero-point energy of 19.2 meV per atom, and at 298 K an entropy of 45.6 and a heat capacity of 24.3 J/(K·mol of atoms).", "It's calculated as a metal, without LO–TO splitting, so if the real crystal has a gap, the top of each band of modes may be too low.", "The remaining notes are on the crystal's structure and ground state.", "The ground state's bands, in r²SCAN+rVV10, touch or overlap only slightly, and that functional can close a real gap."]}, "run_times": {"this_property": ["Our DFT code, r²SCAN+rVV10 single point (6 atoms, 576 k-points): 13 s on 4 vCPUs (AMD EPYC).", "Our DFT code, r²SCAN+rVV10 single point, 25 runs: from 12 s (6 atoms, 576 k-points) to 35 s (12 atoms, 288 k-points) on 16 vCPUs (AMD EPYC), summing to 8.4 min.", "phonopy, phonon spectrum and thermal properties from given force constants (6 atoms): 2 s on 4 vCPUs (Intel Xeon).", "phonopy, phonon density of states from given force constants (6 atoms): 1 s on 4 vCPUs (Intel Xeon).", "phonopy, phonon dispersion from given force constants (6 atoms): 2 s on 4 vCPUs (Intel Xeon).", "Together these used 2.3 vCPU-hours."]}}